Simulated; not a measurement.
{"formula": "Ni2PtGe4", "space_group": "R-3m", "property": "relaxed structure and formation energy", "method": {"name": "r²SCAN", "program": "dft", "known_error": "On alloys and other crystals with few anions or none in our tests, it missed measured formation enthalpies by 0.05 eV per atom and volumes by 1.5% on average. Its competing phases and elements may have used any of our builds. Put on one zero, their energies agreed within 0.13 meV per atom in nine of ten, but about one magnetic run in fifty ended in another state."}, "notes": ["A learned potential took the relaxation's first steps, and DFT finished it. No distortion of lower symmetry was looked for, except any that an order of spins or orbitals brings, so the crystal may be unstable against one.", "The values with spin–orbit coupling rest on a further run, with no atom moved. All the others leave it out.", "The hull is built from a list of measured and predicted phases of these elements, in the same method. Most of those were relaxed by a learned potential and then loosely by DFT, which in a few left the potential's cell as it was.", "In our tests the cohesive energies of 22 transition metals missed by 0.4 eV per atom on average, and a compound carries its elements' errors in proportion.", "The states at the Fermi level are averaged over about 0.1 eV.", "A label such as Ge1 counts that element's sites, in the structure's order.", "The formation energy is relative to ferromagnetic fcc Ni, fcc Pt and diamond Ge.", "Our list of phases has no other structure of this formula, so none was compared."], "values": {"formation_energy_eV_per_atom": -0.27, "energy_above_hull_meV_per_atom": 27, "cohesive_energy_eV_per_atom": 4.63, "band_gap_eV": 0.0, "states_at_fermi_level_per_eV_per_atom": 0.31, "unenhanced_sommerfeld_coefficient_mJ_per_K2_per_mol_of_atoms": 0.73, "density_g_per_cm3": 9.37, "volume_Å3_per_atom": 15.26, "magnetic_order": "none", "formation_energy_with_spin_orbit_eV_per_atom": -0.262, "band_gap_with_spin_orbit_eV": 0.0, "states_at_fermi_level_with_spin_orbit_per_eV_per_atom": 0.31, "dimensions_of_bonding": 3, "is_polar": false, "nearest_neighbours_Å": {"Ni–Ge": 2.38, "Ni–Pt": 2.57}, "neighbours": {"Ni": "7 Ge (3 at 2.38, 1 at 2.44 and 3 at 2.51 Å) and 1 Pt at 2.57 Å", "Pt": "2 Ni at 2.57 Å and 6 Ge at 2.59 Å", "Ge1": "4 Ni (3 at 2.38 and 1 at 2.44 Å) and 3 Ge at 2.69 Å", "Ge2": "3 Ni at 2.51 Å and 3 Pt at 2.59 Å"}, "shortest_distances_of_other_pairs_Å": {"Ni–Ni": 3.82, "Pt–Pt": 3.82}, "lowest_mixture_of_other_formulas": [{"formula": "NiGe", "space_group": "Pnma", "share_of_atoms": 0.571, "formation_energy_eV_per_atom": -0.263, "structure_is_from": "the Materials Project"}, {"formula": "Pt2Ge3", "space_group": "Pnma", "share_of_atoms": 0.357, "formation_energy_eV_per_atom": -0.408, "structure_is_from": "the Materials Project"}, {"formula": "Ge", "share_of_atoms": 0.071}], "energy_above_that_mixture_meV_per_atom": 27}, "structure": {"cell": {"a": 3.816, "c": 25.404}, "sites": [["Ni", "6c", 0, 0, 0.1011], ["Pt", "3a", 0, 0, 0], ["Ge", "6c", 0, 0, 0.1972], ["Ge", "6c", 0, 0, 0.3868]], "relaxed_in": "r²SCAN", "before_relaxation": {"source": "a calculated one from the Alexandria database", "space_group": "R-3m", "cell": {"a": 3.864, "c": 25.756}, "sites": [["Ni", "6c", 0, 0, 0.101], ["Pt", "3a", 0, 0, 0], ["Ge", "6c", 0, 0, 0.1974], ["Ge", "6c", 0, 0, 0.3859]]}}, "notes_on_the_results": {"notes": ["The relaxed crystal is itself among the listed phases, one from Alexandria.", "No lower state came from starting with parallel spins."]}, "run_times": {"relaxation_and_ground_state": ["The learned potential PET-OMat, first guess at the structure, which DFT may not use (7 atoms): 12 s on 4 vCPUs (AMD EPYC).", "r²SCAN single point, 5 runs (7 atoms): from 8 s (432 k-points, light settings) to 14 s (968 k-points) on 4 vCPUs (AMD EPYC), summing to 54 s.", "r²SCAN relaxation (7 atoms, 432 k-points, 6 steps): 18 s on 4 vCPUs (AMD EPYC).", "r²SCAN single point with band energies (7 atoms, 400 k-points, bands at 276 k-points): 8 s on 16 vCPUs (AMD EPYC).", "r²SCAN single point with density of states (7 atoms, 256 k-points, 2,048-point k-mesh for the density of states): 15 s on 4 vCPUs (AMD EPYC).", "r²SCAN+SOC single point with density of states (7 atoms, 256 k-points, 2,048-point k-mesh for the density of states): 20 s on 16 vCPUs (AMD EPYC).", "Together these used 14 vCPU-minutes."]}}